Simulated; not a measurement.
{"material": "ZrO2 with Y on 6.25% of the cation sites and compensating vacancies on 1.56% of the O sites, with the dopants filling adjacent cation planes in turn, normal to the polar phase's b axis, stress-free", "series": ["ZrO2 with 2 Y on cation sites and 1 anion vacancy, in a cell of 32 formula units, stress-free: the dopants' arrangement changes", "ZrO2 with 2 X on cation sites and 1 anion vacancy, in a cell of 32 formula units, with the dopants filling adjacent cation planes in turn, normal to the polar phase's b axis, stress-free: the element X changes", "ZrO2 with 2n Y on cation sites and n anion vacancies, in a cell of 32 formula units, with the dopants filling adjacent cation planes in turn, normal to the polar phase's b axis, stress-free: the number n changes"], "method": "Plane-wave PAW DFT in our DFT code, with static nuclei, in a neutral periodic cell of 32 formula units, Zr30Y2O63. Structures were searched with the learned potential PET-MAD, which also proposed the steps, and relaxed on r²SCAN+rVV10's forces at the k-point (¼, ¼, ¼). Values in r²SCAN, PBEsol and LDA are each relaxed again in that functional, on its own lattice, and HSE06's are single points on the r²SCAN+rVV10 structures. Energies, gaps and charges are taken on four k-points that include Γ, after a search for lower electronic states, which also tries spin in the main method, and in the others if the gap is narrow. A gap is between the last filled and the first empty level there, a defect's included. The smooth cutoff is centred at 570 eV, or 510 eV in HSE06. The cell's edges are free and its angles held. The polar phase's long axis is a, its polar and spacer layers alternate along b, and its polar axis is c. Space groups are those of the pure oxides. The starting state was tested for a plateau by relaxing its atoms further, towards 0.001 eV/Å, and then its cell if they moved, and any fall of over 0.5 meV per formula unit was kept. The reversed states and any minimum on a route weren't tested so. Coordinations are Hoppe's effective ones, with their weighted bond lengths. The dopants' and vacancies' sites aren't searched again in the reversed state, so it can differ in energy. Uniform reversal is a climbing elastic band on which the rows of anions along c are held in step, as is the ions' net shift along a and b. The atoms are otherwise free. A barrier is its top over the starting state. That top wasn't tested for a second unstable direction, so a lower way may lie beside it. The polarisation is half the charge that a reversal moves along c, by Berry phases. Those phases, and the images' and the reversed state's energies, are at (¼, ¼, ¼). The steepest slope is the field along c at which the band's own path would run downhill throughout. Nothing is relaxed in a field, so it only estimates the intrinsic coercive field. Real films switch by nuclei and moving walls, at lower fields. The free path holds no atoms, and its barrier depends on the cell's size. It was searched with PET-MAD, on which its way between the saddles rests. The other methods have only the saddle that is highest in the main one.", "known_errors": ["The checks against measurements give mean differences, for r²SCAN+rVV10 unless another method is named. Our marks were set beforehand. A value's is in brackets, and changes between compositions or stresses have to be within 50% of their size, with 80% going the right way.", "The polarisation by the tetragonal route, against spontaneous ones inferred from Y-doped HfO2 films: 12% off on 3 values (mark 20%). This met our marks.", "That polarisation, against √3 times the remanent one of (111) HfO2 films with Ce, Y or Zr: 2.1 times as large on 5 values (mark 20%); the changes are 46% off; 2 of 2 go the right way. This missed our marks. A remanent value counts only the part of a film that is polar and switches.", "The steepest slope of a uniform reversal's energy against its polarisation, on the route where it's least, against the coercive fields along c of (111) HfO2 films with Ce, Y or Zr: 7.7 times as large on 5 values (mark 50%). This missed our marks. Films switch by nuclei and moving walls.", "Barriers have no measured values. Other dopants weren't checked, nor the effects of vacancies or strain.", "VASP's r²SCAN+rVV10 differs by 4% on 22 barriers (of 74 meV per formula unit on average).", "In undoped crystals, on 24 barriers (of 106 meV per formula unit on average), the differences from the RPA are 5% for r²SCAN+rVV10, 7% for r²SCAN, 5% for PBEsol, 9% for LDA and 12% for HSE06.", "The free path is searched twice, the second time harder, and the lower sound one is kept. ", "Our DFT code warns that the Berry phases' mesh is coarse, but 2×2×4 k-points changed 15 polarisations by 0.3% at most.", "Another quasi-random arrangement of the dopants changed 48 uniform barriers by 11% on average, and 37 meV per formula unit at most."], "starting_state": {"r²SCAN+rVV10": {"a_b_c_A": [5.283, 5.076, 5.108], "volume_per_cation_site_A3": 34.25, "by_element": {"Y": {"coordination": 6.4, "bond_A": 2.263, "bader_charge_e": 2.24}, "Zr": {"coordination": 6.6, "bond_A": 2.143, "bader_charge_e": 2.69}, "O": {"coordination": 3.4, "bond_A": 2.147, "bader_charge_e": -1.35}}, "mean_anion_shifts_from_fluorite_A": {"tetragonal_along_a": 0.347, "polar_along_c": 0.27, "antipolar_along_c": 0.266}}, "gap_eV": {"r²SCAN+rVV10": 3.78, "HSE06": 4.88}}, "uniform_reversal": {"by the tetragonal structure": {"motion": "The threefold oxygens go back through their fluorite sites, and the same layers end polar.", "barrier_meV_per_formula_unit": {"r²SCAN+rVV10": 25.4, "r²SCAN": 25.2, "PBEsol": 24.8, "HSE06": 24.8}, "polarisation_uC_per_cm2": {"r²SCAN+rVV10": 47.9, "r²SCAN": 46.1, "PBEsol": 48.7, "LDA": 50.2}, "steepest_slope_as_a_field_there_and_back_MV_per_cm": {"r²SCAN+rVV10": [8.0, 6.1], "r²SCAN": [7.8, 5.7], "PBEsol": [7.8, 6.0], "LDA": [7.7, 9.0]}, "reversed_state's_energy_meV_per_formula_unit": {"r²SCAN+rVV10": 5.5, "r²SCAN": 5.1, "PBEsol": 4.4, "LDA": 4.2}, "r²SCAN+rVV10": {"tetragonal_minimum": "yes", "anions'_mean_travel_against_the_cations_A": 0.527, "effective_charge_of_an_anion_over_that_travel_e": -1.98, "images": {"charge_switched_uC_per_cm2": [0.0, 6.5, 13.6, 22.9, 29.0, 37.4, 48.6, 59.0, 67.8, 75.0, 83.1, 89.6, 95.8], "energy_meV_per_formula_unit": [0.0, 5.1, 16.8, 25.3, 22.6, 12.3, 4.0, 10.1, 19.0, 21.8, 17.0, 9.4, 5.5], "largest_force_left_eV_per_A": 0.04}}, "top": {"r²SCAN+rVV10": {"a_b_c_A": [5.246, 5.103, 5.116], "volume_per_cation_site_A3": 34.24, "by_element": {"Y": {"coordination": 6.8, "bond_A": 2.268, "bader_charge_e": 2.24}, "Zr": {"coordination": 6.3, "bond_A": 2.137, "bader_charge_e": 2.69}, "O": {"coordination": 3.2, "bond_A": 2.144, "bader_charge_e": -1.35}}, "mean_anion_shifts_from_fluorite_A": {"tetragonal_along_a": 0.294, "polar_along_c": 0.134, "antipolar_along_c": 0.11}}, "gap_eV": {"r²SCAN+rVV10": 4.03, "HSE06": 5.14}}}, "with the layers changing roles": {"motion": "The spacer layers turn polar as the polar ones turn into spacers. Halfway is the Pbcn structure, or the tetragonal one where the antipolar shift vanishes.", "barrier_meV_per_formula_unit": {"r²SCAN+rVV10": 28.5, "r²SCAN": 27.9, "PBEsol": 28.0, "HSE06": 27.5}, "polarisation_uC_per_cm2": {"r²SCAN+rVV10": 48.0, "r²SCAN": 46.0, "PBEsol": 48.7, "LDA": 50.3}, "steepest_slope_as_a_field_there_and_back_MV_per_cm": {"r²SCAN+rVV10": [7.5, 6.6], "r²SCAN": [7.4, 6.2], "PBEsol": [7.4, 6.3], "LDA": [9.5, 8.1]}, "reversed_state's_energy_meV_per_formula_unit": {"r²SCAN+rVV10": 9.7, "r²SCAN": 9.3, "PBEsol": 10.1, "LDA": 11.1}, "antipolar_shift_near_halfway_A": {"r²SCAN+rVV10": 0.01, "r²SCAN": 0.01, "PBEsol": 0.01, "LDA": 0.02}, "r²SCAN+rVV10": {"anions'_mean_travel_against_the_cations_A": 0.53, "effective_charge_of_an_anion_over_that_travel_e": -1.97, "images": {"charge_switched_uC_per_cm2": [0.0, 5.7, 11.8, 18.2, 25.1, 26.2, 32.9, 41.5, 54.8, 63.2, 70.9, 75.4, 84.5, 90.3, 96.1], "energy_meV_per_formula_unit": [0.0, 3.9, 13.0, 22.2, 25.6, 25.5, 20.9, 11.7, 9.3, 18.9, 27.0, 28.4, 21.7, 13.7, 9.7], "largest_force_left_eV_per_A": 0.05}}, "top": {"r²SCAN+rVV10": {"a_b_c_A": [5.249, 5.108, 5.113], "volume_per_cation_site_A3": 34.27, "by_element": {"Y": {"coordination": 6.7, "bond_A": 2.271, "bader_charge_e": 2.25}, "Zr": {"coordination": 6.3, "bond_A": 2.137, "bader_charge_e": 2.69}, "O": {"coordination": 3.3, "bond_A": 2.145, "bader_charge_e": -1.35}}, "mean_anion_shifts_from_fluorite_A": {"tetragonal_along_a": 0.295, "polar_along_c": -0.136, "antipolar_along_c": 0.118}}, "gap_eV": {"r²SCAN+rVV10": 4.13, "HSE06": 5.23}}}, "across the cation planes": {"motion": "The threefold oxygens go on through a plane of cations, by the Pbcm structure. That moves charge the opposite way to the other two routes.", "barrier_meV_per_formula_unit": {"r²SCAN+rVV10": 133.1, "r²SCAN": 144.7, "PBEsol": 137.1, "LDA": 133.7, "HSE06": 166.0}, "polarisation_uC_per_cm2": {"r²SCAN+rVV10": 66.4, "r²SCAN": 67.9, "PBEsol": 66.3, "LDA": 66.4}, "steepest_slope_as_a_field_there_and_back_MV_per_cm": {"r²SCAN+rVV10": [14.7, 14.7], "r²SCAN": [15.3, 15.8], "PBEsol": [15.5, 15.4], "LDA": [15.4, 15.5]}, "reversed_state's_energy_meV_per_formula_unit": {"r²SCAN+rVV10": -0.1, "r²SCAN": -0.1, "PBEsol": -0.1, "LDA": -0.1}, "r²SCAN+rVV10": {"anions'_mean_travel_against_the_cations_A": 0.716, "effective_charge_of_an_anion_over_that_travel_e": -2.02, "images": {"charge_switched_uC_per_cm2": [0.0, 8.3, 18.7, 32.0, 48.4, 66.4, 84.5, 101.0, 114.2, 124.5, 132.9], "energy_meV_per_formula_unit": [0.0, 7.2, 31.4, 72.7, 114.9, 132.9, 114.9, 72.7, 31.4, 7.1, -0.1], "largest_force_left_eV_per_A": 0.04}}, "top": {"r²SCAN+rVV10": {"a_b_c_A": [5.314, 5.029, 5.0], "volume_per_cation_site_A3": 33.41, "by_element": {"Y": {"coordination": 6.0, "bond_A": 2.252, "bader_charge_e": 2.23}, "Zr": {"coordination": 6.1, "bond_A": 2.126, "bader_charge_e": 2.67}, "O": {"coordination": 3.1, "bond_A": 2.118, "bader_charge_e": -1.34}}, "mean_anion_shifts_from_fluorite_A": {"tetragonal_along_a": 0.36, "polar_along_c": 0.615, "antipolar_along_c": 0.615}}, "gap_eV": {"r²SCAN+rVV10": 3.5, "HSE06": 4.56}}}}, "easiest_uniform_route": {"r²SCAN+rVV10": "by the tetragonal structure", "r²SCAN": "by the tetragonal structure", "PBEsol": "by the tetragonal structure", "HSE06": "by the tetragonal structure"}, "lowest_free_path_found": {"search": "PET-MAD relaxed 14 paths, towards 3 reversed states. The one that was kept, by its r²SCAN+rVV10 top, began as the route by the tetragonal structure, taken as a moving front. It has 2 high summits in PET-MAD, of which r²SCAN+rVV10 refined 1.", "barrier_meV_per_formula_unit": {"r²SCAN": 21.6, "PBEsol": 20.1, "LDA": 13.8, "HSE06": 21.0}, "r²SCAN+rVV10": {"barrier_eV_per_cell": 0.67, "barrier_over_the_lowest_uniform_one": 0.82, "rows_of_oxygen_at_the_top": {"under a fifth of the way": 2, "on their way": 6, "over four fifths of the way": 0}}, "top": {"r²SCAN+rVV10": {"a_b_c_A": [5.24, 5.103, 5.112], "volume_per_cation_site_A3": 34.18, "by_element": {"Y": {"coordination": 7.0, "bond_A": 2.272, "bader_charge_e": 2.24}, "Zr": {"coordination": 6.4, "bond_A": 2.141, "bader_charge_e": 2.69}, "O": {"coordination": 3.3, "bond_A": 2.148, "bader_charge_e": -1.35}}, "mean_anion_shifts_from_fluorite_A": {"tetragonal_along_a": 0.289, "polar_along_c": 0.136, "antipolar_along_c": 0.112}}, "gap_eV": {"r²SCAN+rVV10": 4.1, "HSE06": 5.21}}}, "changes": {"from": "ZrO2 with Y on 6.25% of the cation sites and compensating vacancies on 1.56% of the O sites, stress-free", "the barrier to uniform reversal by the tetragonal structure, in meV per formula unit": {"r²SCAN": -5.6, "HSE06": -5.7, "methods_agree_on_the_sign": "yes"}, "the barrier to uniform reversal with the layers changing roles, in meV per formula unit": {"r²SCAN+rVV10": -4.4, "r²SCAN": -4.5, "PBEsol": -4.5, "HSE06": -4.4, "methods_agree_on_the_sign": "yes"}, "the barrier to uniform reversal across the cation planes, in meV per formula unit": {"r²SCAN+rVV10": 0.2, "r²SCAN": 0.3, "PBEsol": 0.8, "LDA": -0.4, "HSE06": 1.5, "methods_agree_on_the_sign": "too close to tell"}, "the barrier on the lowest free path found, in meV per formula unit": {"r²SCAN+rVV10": -6.7, "r²SCAN": -6.2, "PBEsol": -6.7, "LDA": -8.7, "HSE06": -6.3, "methods_agree_on_the_sign": "yes"}, "the polarisation that reverses by the tetragonal structure, in μC/cm²": {"r²SCAN+rVV10": -0.1, "r²SCAN": -0.1, "PBEsol": -0.1, "LDA": 0.0, "methods_agree_on_the_sign": "too close to tell"}, "the polarisation that reverses across the cation planes, in μC/cm²": {"r²SCAN+rVV10": -0.2, "r²SCAN": 0.0, "PBEsol": -0.2, "LDA": -0.4, "methods_agree_on_the_sign": "too close to tell"}}, "r²SCAN+rVV10_structure_at_the_top_by_the_tetragonal_structure": {"cell_A": [[10.493, 0.0, 0.0], [0.0, 10.207, 0.0], [0.0, 0.0, 10.231]], "fractional_positions": {"Y": "0.0059 0.0048 0.0117; 0.0101 0.0091 0.5205", "Zr": "0.9917 0.2488 0.2602; 0.9960 0.2478 0.7624; 0.0088 0.5034 0.0046; 0.0083 0.5037 0.5139; 0.0028 0.7362 0.2469; 0.9918 0.7462 0.7579; 0.2385 0.0049 0.2573; 0.2455 0.0013 0.7604; 0.2568 0.2435 0.0055; 0.2597 0.2421 0.5052; 0.2411 0.5010 0.2607; 0.2432 0.5043 0.7572; 0.2612 0.7491 0.0092; 0.2598 0.7472 0.5085; 0.5090 0.0061 0.0046; 0.5124 0.0043 0.5069; 0.4880 0.2464 0.2527; 0.4913 0.2459 0.7585; 0.5078 0.5048 0.0093; 0.5052 0.4993 0.5087; 0.4932 0.7465 0.2552; 0.4915 0.7434 0.7585; 0.7379 0.0153 0.2523; 0.7482 0.0054 0.7575; 0.7589 0.2492 0.0083; 0.7571 0.2488 0.5112; 0.7448 0.5094 0.2634; 0.7446 0.4997 0.7621; 0.7591 0.7494 0.0098; 0.7407 0.7450 0.5220", "O": "0.1436 0.1380 0.1384; 0.1123 0.1414 0.3823; 0.1483 0.1344 0.6373; 0.1140 0.1426 0.8824; 0.0815 0.3948 0.1604; 0.1652 0.3917 0.4130; 0.0860 0.3943 0.6616; 0.1651 0.3952 0.9107; 0.1455 0.6332 0.1338; 0.1022 0.6273 0.3823; 0.1455 0.6322 0.6314; 0.1049 0.6358 0.8831; 0.0951 0.8864 0.1667; 0.1528 0.8807 0.4077; 0.0974 0.8861 0.6732; 0.1726 0.8930 0.9145; 0.3904 0.1130 0.1364; 0.3579 0.1094 0.3888; 0.3988 0.1135 0.6372; 0.3599 0.1151 0.8880; 0.3317 0.3565 0.1592; 0.4141 0.3561 0.4068; 0.3357 0.3584 0.6576; 0.4143 0.3591 0.9090; 0.3954 0.6142 0.1384; 0.3528 0.6141 0.3883; 0.3942 0.6131 0.6388; 0.3561 0.6162 0.8874; 0.3405 0.8586 0.1589; 0.4202 0.8570 0.4083; 0.3437 0.8598 0.6542; 0.4173 0.8600 0.9048; 0.6359 0.1412 0.1291; 0.6046 0.1375 0.3812; 0.6466 0.1258 0.6301; 0.6074 0.1336 0.8796; 0.5821 0.3983 0.1643; 0.6667 0.3983 0.4119; 0.5889 0.3815 0.6538; 0.6609 0.3919 0.9083; 0.6475 0.6392 0.1422; 0.6004 0.6374 0.3932; 0.6396 0.6252 0.6433; 0.6059 0.6395 0.8931; 0.5888 0.8948 0.1580; 0.6824 0.8979 0.4091; 0.5973 0.8772 0.6508; 0.6663 0.8957 0.9095; 0.8834 0.1280 0.1419; 0.8552 0.1171 0.3888; 0.8897 0.1308 0.6445; 0.8539 0.1205 0.8862; 0.8313 0.3693 0.1545; 0.9100 0.3736 0.4005; 0.8401 0.3704 0.6508; 0.9113 0.3622 0.9051; 0.8970 0.6186 0.1304; 0.8539 0.6550 0.3805; 0.8898 0.6225 0.6331; 0.8534 0.6130 0.8869; 0.8437 0.8631 0.1735; 0.8497 0.8727 0.6353; 0.9048 0.8537 0.8995"}}, "run_times": ["tighter r²SCAN+rVV10 relaxations of the phases in our DFT code, 4 runs (95 atoms): 84 to 283 s each on 8 vCPUs (Intel Xeon).", "one route's r²SCAN+rVV10 relaxations and elastic bands in our DFT code, with starts and steps from PET-MAD, 3 runs (95 atoms): 582 to 2,732 s each on 8 vCPUs (AMD EPYC).", "a search for paths with PET-MAD, and its r²SCAN+rVV10 saddles in our DFT code, 2 runs (95 atoms): 984 to 1,521 s each on 16 vCPUs (AMD EPYC, Intel Xeon).", "r²SCAN+rVV10 single points in our DFT code, with a search for lower electronic states and Bader charges (95 atoms): 1,745 s on 8 vCPUs (Intel Xeon).", "the phases, bands and saddle relaxed again in r²SCAN, in our DFT code, with steps from PET-MAD (95 atoms): 2,780 s on 8 vCPUs (Intel Xeon).", "tighter r²SCAN relaxations of the phases in our DFT code (95 atoms): 157 s on 8 vCPUs (AMD EPYC).", "r²SCAN single points in our DFT code, with a search for lower electronic states (95 atoms): 790 s on 8 vCPUs (Intel Xeon).", "the phases, bands and saddle relaxed again in PBEsol, in our DFT code, with steps from PET-MAD (95 atoms): 1,849 s on 8 vCPUs (Intel Xeon).", "tighter PBEsol relaxations of the phases in our DFT code (95 atoms): 119 s on 8 vCPUs (AMD EPYC).", "PBEsol single points in our DFT code, with a search for lower electronic states (95 atoms): 213 s on 8 vCPUs (Intel Xeon).", "the phases, bands and saddle relaxed again in LDA, in our DFT code, with steps from PET-MAD (95 atoms): 2,293 s on 8 vCPUs (Intel Xeon).", "tighter LDA relaxations of the phases in our DFT code (95 atoms): 173 s on 8 vCPUs (Intel Xeon).", "LDA single points in our DFT code, with a search for lower electronic states (95 atoms): 99 s on 8 vCPUs (AMD EPYC).", "HSE06 single points in our DFT code, with a search for lower electronic states (95 atoms): 2,075 s on 16 vCPUs (Intel Xeon).", "r²SCAN+rVV10 single points in our DFT code, with a search for lower electronic states and Berry phases (95 atoms): 1,644 s on 8 vCPUs (AMD EPYC).", "r²SCAN single points in our DFT code, with a search for lower electronic states and Berry phases (95 atoms): 1,433 s on 8 vCPUs (AMD EPYC).", "PBEsol single points in our DFT code, with a search for lower electronic states and Berry phases (95 atoms): 372 s on 8 vCPUs (AMD EPYC).", "LDA single points in our DFT code, with a search for lower electronic states and Berry phases (95 atoms): 578 s on 8 vCPUs (AMD EPYC)."]}